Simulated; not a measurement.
{"formula": "USeI", "space_group": "Pmmn", "property": "Bader charges", "method": {"name": "r²SCAN+rVV10, with Bader's analysis of the density", "program": "our DFT code", "known_error": "In our tests on over 100 crystals, our DFT code's and VASP's mean charges of an element differed by 0.01 e in the median, and by about 0.3 e at most, in perchlorates, where our DFT code's match a calculation with all the electrons."}, "notes": ["A Bader charge is not an oxidation state: in a salt it's usually smaller, and in an alloy it also counts how the atoms share the space.", "Our own script averages the atoms' charges, and gives any maximum of the density on a bond between two like atoms of a non-metal or metalloid to those atoms.", "The values leave out spin–orbit coupling.", "The remaining notes are on the crystal's structure and ground state.", "A partly filled 5f shell has several states in r²SCAN, and a calculation can end in one that is up to 0.1 eV per atom above the lowest, with another gap and another ranking of the magnetic orders.", "The ground state's moments on uranium are the spins alone, without the orbital moments that spin–orbit coupling brings. The real moments on uranium, and their order, may be quite different, or they may vanish.", "r²SCAN puts the filled 5f levels of uranium too high and the empty ones too low, so the real gap may be much wider than r²SCAN's.", "The ground state leaves out spin–orbit coupling, which may narrow its gap.", "r²SCAN+rVV10 can choose the wrong magnetic order, or give one to a crystal that really has none."], "structure": {"origin_choice": 2, "cell": {"a": 4.458, "b": 5.801, "c": 8.791}, "sites": [["U", "2a", 0.25, 0.25, 0.1352], ["Se", "2b", 0.25, 0.75, 0.0871], ["I", "2b", 0.25, 0.75, 0.6131]], "relaxed_in": "r²SCAN+rVV10", "starting_structure": "a calculated one from the Alexandria database"}, "values": {"mean_charges_e": {"U": 1.85, "Se": -1.22, "I": -0.63}, "mean_basin_volumes_Å3": {"U": 23.5, "Se": 37.4, "I": 51.7}}, "ground_state": {"method": "r²SCAN+rVV10", "program": "our DFT code", "energy_above_hull_meV_per_atom": 91, "magnetic_order": "antiferromagnetic"}, "run_times": {"this_property": ["Our DFT code, r²SCAN+rVV10 single point with Bader charges, with its SCF unconverged (24 atoms, 96 k-points, spin-polarised): 14 min on 16 vCPUs (AMD EPYC).", "Our DFT code, r²SCAN+rVV10 single point with Bader charges (24 atoms, 96 k-points, spin-polarised): 50 min on 32 vCPUs (Intel Xeon).", "Together these used 30 vCPU-hours."]}}